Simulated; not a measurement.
{"formula": "Na4CuO3", "space_group": "Cc", "property": "relaxed structure and formation energy", "method": {"name": "r²SCAN+U (U = 3 eV on Cu)", "program": "dft", "known_error": "On oxides, oxysalts and halides of mono- and divalent Cu in our tests, each left out of the fit of its elements' energies, it missed measured formation enthalpies by 0.02 eV per atom on average. Its competing phases and elements may have used any of our builds. Put on one zero, their energies agreed within 0.13 meV per atom in nine of ten, but about one magnetic run in fifty ended in another state."}, "notes": ["A learned potential took the relaxation's first steps, and DFT finished it. No distortion of lower symmetry was looked for, except any that an order of spins or orbitals brings, so the crystal may be unstable against one.", "The hull is built from a list of measured and predicted phases of these elements, in the same method. Most of those were relaxed by a learned potential and then loosely by DFT, which in a few left the potential's cell as it was.", "The energies of the metals with a U, and of O₂, F₂ and Cl₂, each have a shift that is fitted to measured formation enthalpies.", "A label such as Na1 counts that element's sites, in the structure's order.", "The formation energy is relative to bcc Na, Cu's fitted energy and O₂'s fitted energy.", "Our list of phases has no other structure of this formula, so none was compared.", "The relaxed crystal is itself among the listed phases, one from the Materials Project.", "In our tests on ten oxides and oxychlorides of divalent Cu, the gap in r²SCAN with a U missed measured ones by 0.4 eV on average, and was from 1.0 too narrow to 0.4 too wide.", "r²SCAN+U can choose the wrong magnetic order, or give one to a crystal that really has none."], "caution": "Some of these results are doubtful; see the notes after them.", "values": {"formation_energy_eV_per_atom": -1.299, "energy_above_hull_meV_per_atom": 28, "band_gap_eV": 1.52, "gap_is_direct": false, "least_direct_gap_eV": 1.56, "density_g_per_cm3": 2.93, "volume_Å3_per_atom": 14.41, "magnetic_order": "ferromagnetic", "kind_of_order_is_decided_in_this_method": false, "net_moment_μB_per_formula_unit": 1.0, "dimensions_of_bonding": 3, "is_polar": true, "nearest_neighbours_Å": {"Cu–O": 1.85, "Na–O": 2.21}, "neighbours": {"Na1": "4 O at 2.26 to 2.32 Å [NaO₄, with angles of 79 to 135°]", "Na2": "4 O at 2.34 to 2.49 Å [NaO₄, with angles of 87 to 137°]", "Na3": "4 O (3 at 2.27 to 2.30 and 1 at 2.66 Å) [NaO₄, with angles of 84 to 134°]", "Na4": "3 O (1 at 2.21, 1 at 2.25 and 1 at 2.26 Å) [NaO₃, with angles of 108, 121 and 125°]", "Cu": "3 O (1 at 1.85 and 2 at 1.89 Å) [distorted CuO₃ trigonal plane]", "O1 and O2": "1 Cu at 1.89 Å and 5 Na at 2.21 to 2.49 Å", "O3": "1 Cu at 1.85 Å and 5 Na (4 at 2.26 to 2.36 and 1 at 2.66 Å)"}, "shortest_distances_of_other_pairs_Å": {"Na–Na": 2.91, "Na–Cu": 2.96}, "lowest_mixture_of_other_formulas": [{"formula": "Na2CuO2", "space_group": "Cmc2_1", "share_of_atoms": 0.625, "formation_energy_eV_per_atom": -1.28, "structure_is_from": "the Materials Project"}, {"formula": "Na2O", "space_group": "Fm-3m", "share_of_atoms": 0.375, "formation_energy_eV_per_atom": -1.406, "structure_is_from": "the Materials Project"}], "energy_above_that_mixture_meV_per_atom": 28}, "structure": {"cell": {"a": 11.065, "b": 5.687, "c": 8.028, "beta": 114.05}, "sites": [["Na", "4a", 0, 0.1555, 0], ["Na", "4a", 0.0978, 0.2831, 0.7209], ["Na", "4a", 0.1747, 0.1682, 0.404], ["Na", "4a", 0.4032, 0.1508, 0.8115], ["Cu", "4a", 0.2695, 0.3569, 0.1218], ["O", "4a", 0.1025, 0.4924, 0.98], ["O", "4a", 0.2203, 0.0517, 0.1627], ["O", "4a", 0.4355, 0.4942, 0.2089]], "relaxed_in": "r²SCAN+U (U = 3 eV on Cu)", "before_relaxation": {"source": "a calculated one from the Materials Project", "space_group": "Cc", "cell": {"a": 11.251, "b": 5.728, "c": 8.122, "beta": 114.26}, "sites": [["Na", "4a", 0, 0.1539, 0], ["Na", "4a", 0.0964, 0.2853, 0.7211], ["Na", "4a", 0.1801, 0.1723, 0.4097], ["Na", "4a", 0.4021, 0.1553, 0.8154], ["Cu", "4a", 0.2698, 0.3544, 0.1227], ["O", "4a", 0.1014, 0.4901, 0.9802], ["O", "4a", 0.219, 0.0494, 0.1655], ["O", "4a", 0.4327, 0.493, 0.2052]]}}, "notes_on_the_results": {"notes": ["The lowest orders that were compared lie within 1 meV per magnetic atom of each other, so in this method the crystal would order only below about 10 K, if at all, unless other pairs of spins couple more strongly.", "Through its 3 to 4 O, each Na shares edges with 1 to 5 Na and 0 to 1 Cu, and corners with 6 to 10 Na (Na–O–Na 86 to 176°) and 2 to 4 Cu. Through its 3 O, Cu shares an edge with 1 Na, and corners with 13 Na.", "The magnetic order is undecided, since the lowest states are too close to rank with confidence.", "The gap depends on the order: in r²SCAN+U and on the same k-points, another state, with opposed spins and no net moment, has a gap that is 0.06 eV wider.", "Occupations of the d shells' natural orbitals, out of 1 for each spin, with U = 3 eV on Cu: Cu, majority 1.00 × 2, 0.99 × 2, 0.96 and minority 1.00 × 2, 0.99, 0.96, 0.44.", "The electrons with a U may settle in several states, and this is the lowest that a search found in this cell.", "The band gap is indirect, from Γ to a point near k = (0, 0.26, 0). At their nearest, the two edges' k-points lie 0.28 Å⁻¹ apart. Both edges of the gap belong to the minority spin. The least direct gap within one spin lies at a point near k = (0, 0.2, 0). Here k is in the reciprocal axes of the conventional cell."]}, "run_times": {"relaxation_and_ground_state": ["The learned potential PET-MAD, first guess at the structure, which DFT may not use (16 atoms): 16 s on 4 vCPUs (AMD EPYC).", "r²SCAN+U single point, 2 runs (16 atoms, 48 k-points, spin-polarised): 3 s each on one H100 GPU.", "r²SCAN+U single point, 3 runs (16 atoms, spin-polarised): from 13 s (30 k-points, light settings) to 1.7 min (200 k-points) on 4 vCPUs, summing to 2.1 min.", "r²SCAN+U single point (16 atoms, 200 k-points, spin-polarised): 33 s on 16 vCPUs (AMD EPYC).", "r²SCAN+U search for the lowest filling of the orbitals, 2 runs (16 atoms, 12 k-points, spin-polarised, light settings): 11 to 34 s each on 4 vCPUs (Intel Xeon).", "r²SCAN+U relaxation (16 atoms, 48 k-points, spin-polarised, 5 steps): 56 s on 4 vCPUs (Intel Xeon Platinum 8488C).", "r²SCAN+U single point, 4 runs (16 atoms, 48 k-points, light settings): from 15 s to 50 s (spin-polarised) on 4 vCPUs (Intel Xeon), summing to 2.7 min.", "r²SCAN+U single point, 9 runs (spin-polarised, light settings): from 13 s (16 atoms, 48 k-points) to 38 s (32 atoms, 24 k-points) on 16 vCPUs (Intel Xeon), summing to 3.8 min.", "r²SCAN+U single point with band energies, 2 runs (16 atoms, 200 k-points, spin-polarised): 22 s (bands at 91 k-points) and 28 s (bands at 25 k-points) on 16 vCPUs.", "r²SCAN+U single point with band energies (16 atoms, 200 k-points, bands at 17 k-points, spin-polarised): 66 s on 4 vCPUs (AMD EPYC 9R14).", "Together these used 1.9 vCPU-hours and 7 s of an H100."]}}